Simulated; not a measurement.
{"formula": "LiAl(PO4)(OH)", "space_group": "P-1", "property": "formation and cohesive energy", "units": {"formation energy": "eV per atom", "cohesive energy": "eV per atom"}, "notes": ["The measured volume is a single paper's, mostly at room temperature, and other papers' can differ from it by 1 or 2%.", "These energies are for 0 K, without zero-point motion, and without spin–orbit coupling unless their method names it.", "The starting structure is a measured one from the Crystallography Open Database, with 18 atoms in the primitive cell.", "A method without structure_from relaxed the crystal itself. Its time sums all of its runs on this crystal, with any search of magnetic orders. A method with structure_from starts from that ground state, whose runs its time leaves out, and so does one with relaxed_again_from, which then relaxes the crystal by its own method. Runs on elements and free atoms, which many crystals share, are mostly left out too. Machines differ, so like runs' times can differ severalfold. K-points are counted before symmetry."], "calculated": {"the local density approximation": [{"method": "LDA", "program": "dft", "notes": ["Its PAW files were made for PBE, and in tests two programs' LDA formation energies typically differed by 0.01 eV per atom, and by 0.02 in oxides."], "values": {"formation energy": -2.7}, "volume_above_measured_percent": -3.1, "vCPU_hours": 0.17, "longest_run": "LDA single point (18 atoms, 72 k-points, spin-polarised): 15 s on 4 vCPUs (AMD EPYC)"}], "GGAs": [{"method": "BLYP", "program": "dft", "values": {"formation energy": -2.402}, "volume_above_measured_percent": 6.2, "vCPU_hours": 0.17, "longest_run": "BLYP single point (18 atoms, 72 k-points, spin-polarised): 18 s on 4 vCPUs (AMD EPYC)"}, {"method": "PBE", "program": "dft", "values": {"formation energy": -2.334}, "volume_above_measured_percent": 4.0, "vCPU_hours": 0.32, "longest_run": "PBE relaxation (18 atoms, 72 k-points, 8 steps): 31 s on 16 vCPUs (AMD EPYC)"}, {"method": "PBEsol", "program": "dft", "values": {"formation energy": -2.43}, "volume_above_measured_percent": 0.7, "vCPU_hours": 0.19, "longest_run": "PBEsol single point (18 atoms, 72 k-points, spin-polarised): 15 s on 4 vCPUs (AMD EPYC)"}, {"method": "revPBE", "program": "dft", "values": {"formation energy": -2.181}, "volume_above_measured_percent": 6.9, "vCPU_hours": 0.31, "longest_run": "revPBE relaxation (18 atoms, 72 k-points, 8 steps): 35 s on 16 vCPUs (AMD EPYC)"}, {"method": "RPBE", "program": "dft", "values": {"formation energy": -2.169}, "volume_above_measured_percent": 7.7, "vCPU_hours": 0.17, "longest_run": "RPBE single point with band energies (18 atoms, 60 k-points, bands at 31 k-points): 14 s on 4 vCPUs (AMD EPYC)"}], "GGAs with dispersion forces": [{"method": "PBE+D3", "program": "dft", "values": {"formation energy": -2.402}, "volume_above_measured_percent": 1.0, "vCPU_hours": 0.22, "longest_run": "PBE+D3 single point (18 atoms, 72 k-points, spin-polarised): 19 s on 4 vCPUs (AMD EPYC)"}, {"method": "revPBE+D3", "program": "dft", "values": {"formation energy": -2.314}, "volume_above_measured_percent": 0.5, "vCPU_hours": 0.22, "longest_run": "revPBE+D3 single point (18 atoms, 72 k-points, spin-polarised): 17 s on 4 vCPUs (AMD EPYC)"}], "meta-GGAs": [{"method": "r²SCAN", "program": "dft", "values": {"formation energy": -2.556, "cohesive energy": 5.34}, "volume_above_measured_percent": 0.3, "vCPU_hours": 0.31, "longest_run": "r²SCAN relaxation (18 atoms, 45 k-points, 7 steps): 17 s on 16 vCPUs (Intel Xeon)"}, {"method": "r²SCAN+D3", "program": "dft", "values": {"formation energy": -2.592}, "volume_above_measured_percent": -1.0, "vCPU_hours": 0.49, "longest_run": "r²SCAN+D3 single point with band energies (18 atoms, 72 k-points, bands at 215 k-points): 43 s on 16 vCPUs (AMD EPYC)"}, {"method": "r²SCAN+D4", "program": "dft", "values": {"formation energy": -2.593}, "volume_above_measured_percent": -0.7, "vCPU_hours": 0.24, "longest_run": "r²SCAN+D4 single point (18 atoms, 270 k-points): 13 s on 16 vCPUs (AMD EPYC)"}, {"method": "r²SCAN+rVV10", "program": "dft", "values": {"formation energy": -2.6, "cohesive energy": 5.43}, "volume_above_measured_percent": -0.7, "vCPU_hours": 0.29, "longest_run": "r²SCAN+rVV10 single point with band energies (18 atoms, 72 k-points, bands at 215 k-points): 15 s on 16 vCPUs (Intel Xeon)"}], "hybrid functionals": [{"method": "B3LYP", "program": "dft", "values": {"formation energy": -2.556}, "volume_above_measured_percent": 2.7, "vCPU_hours": 0.58, "longest_run": "B3LYP single point with band energies (18 atoms, 45 k-points, bands at 2 k-points): 27 s on 16 vCPUs (AMD EPYC)"}, {"method": "HSE06", "program": "dft", "values": {"formation energy": -2.463}, "volume_above_measured_percent": 0.7, "vCPU_hours": 0.65, "longest_run": "r²SCAN single point (18 atoms, 270 k-points): 32 s on 16 vCPUs (AMD EPYC)"}, {"method": "HSE06+D3", "program": "dft", "values": {"formation energy": -2.523}, "volume_above_measured_percent": -2.1, "vCPU_hours": 0.48, "longest_run": "HSE06 single point with band energies (18 atoms, 45 k-points, bands at 1 k-point): 26 s on 16 vCPUs (AMD EPYC)"}, {"method": "HSEsol", "program": "dft", "values": {"formation energy": -2.55}, "volume_above_measured_percent": -1.5, "vCPU_hours": 1.4, "longest_run": "HSEsol relaxation (18 atoms, 3×3×3 k-mesh, 7 steps): 2.1 min on 16 vCPUs (AMD EPYC)"}, {"method": "PBE0", "program": "dft", "values": {"formation energy": -2.472}, "volume_above_measured_percent": 0.6, "vCPU_hours": 0.83, "longest_run": "PBE0 relaxation (18 atoms, 3×3×3 k-mesh, 5 steps): 62 s on 16 vCPUs (AMD EPYC)"}, {"method": "r²SCAN0", "program": "dft", "values": {"formation energy": -2.621}, "volume_above_measured_percent": -1.4, "vCPU_hours": 0.81, "longest_run": "r²SCAN0 relaxation (18 atoms, 3×3×3 k-mesh, 6 steps): 47 s on 16 vCPUs (AMD EPYC)"}, {"method": "r²SCANh", "program": "dft", "values": {"formation energy": -2.583}, "volume_above_measured_percent": -0.4, "vCPU_hours": 0.54, "longest_run": "r²SCANh single point with band energies (18 atoms, 45 k-points, bands at 2 k-points): 24 s on 16 vCPUs (AMD EPYC)"}]}, "notes_on_the_results": {"notes_on_several_methods": [{"methods": "all", "note": "Its formation energy is from bcc Li (space group Im-3m), fcc Al (space group Fm-3m), H₂ molecules, black P (space group Cmce; measured enthalpies usually start from red P or else from white P, which lies higher) and O₂ molecules."}]}}